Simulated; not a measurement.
{"formula": "Ti2Pd2AlSb", "space_group": "I-42d", "property": "point defect", "of": {"defect": "Pd vacancy"}, "method": {"name": "r²SCAN supercell at one k-point, searched from several starting structures in PBEsol, corrected for its size, and set against HSE06's band edges", "program": "VASP 6.6.1, with our DFT code for the band edges and the permittivity, and pydefect 0.10.1 for the correction"}, "notes": ["Charges from +2 to −4 were calculated, in a supercell of 60 atoms whose images lie 11.4 Å apart. There, at one mean-value k-point, away from Γ, VASP relaxed 16 defect structures with PBEsol, and then, with r²SCAN, the best at each charge that the defect held. A relaxation stops, often at its first step in the second functional, once it is predicted to gain under 4 meV more in the first or 8 meV in the second, and that gain is counted. One that runs out of steps may have up to 50 meV left. The size correction (after Kumagai and Oba) uses a static permittivity of 27 to 28 by axis.", "The remaining notes are on the crystal's structure and ground state.", "In an intermetallic compound, boride, carbide or silicide of a transition metal, the gap in r²SCAN can be too wide as well as too narrow."], "caution": "Some of these results are doubtful; see the notes after them.", "structure": {"cell": {"a": 6.075, "c": 12.145}, "sites": [["Ti", "8c", 0, 0, 0.2448], ["Pd", "8d", 0.2383, 0.25, 0.125], ["Al", "4a", 0, 0, 0], ["Sb", "4b", 0, 0, 0.5]], "relaxed_in": "r²SCAN", "starting_structure": "a calculated one from the Open Quantum Materials Database"}, "values": {"host_band_gap_eV": 0.86, "stable_charges": [1, 0], "further_charges_may_be_stable": true, "transition_levels": [{"charges": "+1/0", "above_valence_band_eV": 0.2, "below_conduction_band_eV": 0.66}], "formation_energy_with_fermi_level_at_valence_band_top_eV": {"+2": 2.27, "+1": 1.91, "0": 2.11, "-3": 4.79, "-4": 6.0}, "formation_energy_with_fermi_level_in_mid_gap_eV": 2.11, "growth_for_these_energies": {"favours_the_defect": "most", "chemical_potentials_from_elements_at_0_K_eV": {"Pd": -0.72}, "in_equilibrium_with": ["the phases into which the crystal would decompose, in its place", "solid PdAl from the Materials Project", "solid Pd₂TiAl from the Materials Project", "solid Ti₁₀PdSb₅ (structure by analogy)", "solid Ti₃Pd₄Sb₄ from OQMD"]}, "unpaired_electrons": {"+1": 1, "0": 0}, "capture_of_a_carrier": {"charge_before": 1, "captures": "electron", "zero_phonon_line_eV": 0.66, "relaxation_energy_eV": 0.09, "mean_phonon_energy_meV": null, "huang_rhys_factor": null, "classical_barrier_to_nonradiative_capture_eV": null, "emission_peak_if_radiative_eV": 0.58, "emission_width_at_300_K_eV": 0.16}}, "ground_state": {"method": "r²SCAN", "program": "our DFT code", "energy_above_hull_meV_per_atom": 59, "magnetic_order": "none"}, "notes_on_the_results": {"notes": ["Aligned by the mean electrostatic potential, HSE06's valence-band top lies 0.18 eV below r²SCAN's, and its conduction-band bottom level with r²SCAN's, whose gap is 0.68 eV with the supercell's settings. These values leave out spin–orbit coupling, which narrows the ground state's gap by 0.03 eV. Unless it is said below, a deep level stays put while those edges move, so its depth changes by that edge's shift.", "No negative state was found to be stable in the gap (though the crossing (0/−3) lies only 0.03 eV inside the conduction band).", "At a charge of 0, its 4 nearest Ti (at first 2.55 to 2.71 Å away) move about 0.15 Å inwards, its 2 nearest Al (at first 2.59 Å away) move by under 0.05 Å on average, and its 2 nearest Sb (at first 2.67 Å away) move about 0.15 Å inwards. At a charge of +1, with one unpaired electron and 63% of the atoms' spin on four Ti, its 4 nearest Ti (at first 2.55 to 2.71 Å away) move about 0.15 Å inwards, its 2 nearest Al (at first 2.59 Å away) move by under 0.05 Å on average, and its 2 nearest Sb (at first 2.67 Å away) move about 0.1 Å inwards.", "These energies put the crystal 59 meV per atom above its competing phases of other formulas, so it is taken as level with them, which narrows the chemical potentials' range or fixes them.", "At a charge of +1 the defect can capture an electron from the conduction-band bottom, which frees 0.66 eV. The atoms then move, by 1.1 amu^½ Å in mass-weighted distance, and give 0.09 eV to phonons, so the emission peaks at 0.58 eV. They relax too little within the cell for the phonons' energy to be told from noise, but by a classical estimate the band is 0.16 eV wide at half its height at 300 K. As it came, that energy is 23 meV, for a Huang–Rhys factor of 3.7, which is only for information. The two states' parabolas cross 0.97 eV up, which is the classical barrier to capture without light. Any error in HSE06's gap passes into these energies. With so little relaxation the barrier can't be told from noise either. In our tests in GaN, this method's emission peaks were 0.15 to 0.9 eV too low.", "These further numbers aren't settled. States at a charge of −1 and −2 aren't counted, since a carrier is too loosely held for this method to be trusted on its energy. If they are counted, then by r²SCAN's own states, at +2, +1, 0, −1, −2, −3 and −4, (0/−1) lies 0.09 eV below the conduction-band bottom, and (−1/−2) lies 0.01 eV below the conduction-band bottom. A carrier in a wide orbital is counted from its band edge there, and moves with it from r²SCAN to HSE06. The energy of so spread an electron depends on the cell. At its one k-point, the perfect crystal's lowest empty level lies 0.15 eV above the conduction-band bottom.", "No growth is in equilibrium with so unstable a crystal. Its own atoms' chemical potentials are on average 0.06 eV higher than those that are used, and one element's may be many times that, which would shift the formation energies, but not the levels.", "At a charge of +2, −3 and −4, where it isn't stable, the last carriers may be the band's own, which only so small a cell holds near the defect."], "on_the_method": {"known_error": "This sort of defect wasn't checked systematically, but donors' levels deeper than 0.1 eV were 0.4 eV from measured ones on average, and anion vacancies' 0.6 eV; formation energies were 0.5 eV off for Schottky and Frenkel pairs, nearly all in halides, and a like calculation of neutral oxygen vacancies was 0.8 eV off."}}, "run_times": {"this_property": ["Our DFT code, r²SCAN single point (12 atoms, 75 k-points): 6 s on 4 vCPUs (AMD EPYC).", "Our DFT code, HSE06 single point with band energies (12 atoms, 75 k-points, bands at 2 k-points): 3.9 min on 16 vCPUs (Intel Xeon).", "Our DFT code, r²SCAN single point with band energies (12 atoms, 75 k-points, bands at 4 k-points): 15 s on 4 vCPUs (Intel Xeon).", "Our DFT code, r²SCAN DFPT Γ-point phonons, permittivity and Born charges with their ground state (12 atoms, 200 k-points, further k-points of its own for the field's response): 2.5 min on 16 vCPUs (Intel Xeon).", "pydefect, finite-size charge corrections, 21 runs: 2 s each on 4 vCPUs, summing to 42 s.", "Its runs, timed or not, include those on the perfect crystal, and any on an element, but not those behind its hull of competing phases."]}}